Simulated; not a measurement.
{"formula": "Ta6Fe5Rh", "space_group": "Immm", "property": "magnetocrystalline anisotropy and orbital moments", "method": {"name": "r²SCAN with spin–orbit coupling, in the projected form, by second variation, summed by tetrahedra", "program": "dft", "known_error": "On 20 ferromagnetic metals in our tests, given their measured structures and orders, it had the measured easy direction for 16 and the anisotropy constant within a factor of two for 10, but another order can reverse its sign. r²SCAN has no unique form for spins that can tilt. On 60 random magnets with small cells, in the DFT code but with smearing, older PAW data and coarser k-meshes, the spin–orbit part in its multicollinear form, which we trust less, differed from the projected form's by a median of 21%, and had the other sign for 6. In the projected form, second variation came within 10% of self-consistent runs for 56 of the 58 of those that had both."}, "notes": ["The anisotropy is for 0 K, and includes the dipolar energy. We haven't tested the orbital moments against measurements.", "An element's sites are numbered as they come in the structure.", "The remaining notes are on the crystal's structure and ground state.", "r²SCAN puts the magnetic metals Cr, Fe and Co too low in energy beside many of their compounds, so one that has been made can seem unstable, most of all where that element is among its competing phases.", "r²SCAN can give a metal moments that are too large, or that the real one lacks, and can choose the wrong order."], "caution": "Some of these results are doubtful; see the notes after them.", "values": {"anisotropy_constant_MJ_per_m3": 0.095, "anisotropy_energy_meV_per_magnetic_atom": 0.021, "easy_axis": "c", "hard_axis": "a", "direction_is_clear_of_the_k_point_error": false, "spin_magnetisation_T": 0.42, "orbital_moments_μB": {"spins along c": {"Ta1": 0.004, "Ta2": 0.005, "Fe1": 0.044, "Fe2": 0.052, "Fe3": 0.05, "Rh": 0.02}, "spins along b": {"Ta1": 0.004, "Ta2": 0.005, "Fe1": 0.056, "Fe2": 0.053, "Fe3": 0.044, "Rh": 0.017}}}, "structure": {"cell": {"a": 4.361, "b": 6.187, "c": 13.065}, "sites": [["Ta", "4g", 0, 0.2416, 0], ["Ta", "8l", 0, 0.2543, 0.3297], ["Fe", "2b", 0, 0.5, 0.5], ["Fe", "4i", 0, 0, 0.1656], ["Fe", "4j", 0.5, 0, 0.3352], ["Rh", "2c", 0.5, 0.5, 0]], "relaxed_in": "r²SCAN", "starting_structure": "a calculated one from the Alexandria database"}, "ground_state": {"method": "r²SCAN", "program": "dft", "energy_above_hull_meV_per_atom": 73, "magnetic_order": "ferromagnetic"}, "notes_on_the_results": {"notes": ["Spin–orbit coupling is added to the collinear state by second variation. In r²SCAN the spin moments within atomic spheres are Ta1 −0.21, Ta2 −0.22, Fe1 1.78, Fe2 1.74, Fe3 1.78, Rh 0.23 μB.", "The easiest direction comes out as c. Spins along b cost 0.0208 meV per magnetic atom more, and along a, the hardest, 0.0344. The barrier between the first two is K = 0.095 MJ/m³, to within about 0.105 from the k-points and how they are summed. K is too near its error, so which direction is easier isn't settled.", "In meV per magnetic atom, the energy along b less that along c is made of +0.0032 from spin–orbit coupling in second variation with smearing, +0.0176 from removing the smearing and +0.0000 from the dipolar fields between the atoms (without a sample's shape). Half the change in each element's spin–orbit energy is Ta −0.0054, Fe +0.0115, Rh −0.0094. That splits what two elements cause together equally between them, and would add up to the first part if second order were exact. Here the shares add up to −0.0033, which is far from it, so they are at best a rough guide to which element causes the anisotropy.", "Orbital moments are means over a site's atoms, projected on orthogonalised (Löwdin) atomic orbitals, in second variation, and positive where parallel to the atom's spin.", "The anisotropy field 2|K|/M would be 0.56 T and the hardness 0.82, but no field, magnetic hardness or energy product is given as a value, since K's sign isn't settled.", "The elements' parts nearly cancel, so second variation may be far off a self-consistent result.", "The dipolar part is summed over the spin density of the run without spin–orbit coupling. It leaves out each atom's field on itself, taking an atom to be all the points that lie nearest to it.", "In its projected form, r²SCAN sees the spin density only along the direction that is being tested, so a tilt of the spins away from that direction has no exchange field.", "The finest k-mesh has 6,561 points. The directions' energies are summed on it by tetrahedra, which have no smearing but converge more slowly with the k-mesh. The density, the spin and orbital moments and the elements' shares have a Gaussian smearing of 0.1 eV. The PAW data and the cutoff, of 561 eV, are the defaults of the DFT code."]}, "run_times": {"this_property": ["r²SCAN single point (12 atoms, 243 k-points, spin-polarised): 39 s on 8 vCPUs (Intel Xeon).", "NumPy and SciPy, dipolar sum over the spin density: 6 s on 8 vCPUs (Intel Xeon).", "r²SCAN single point with force-theorem magnetic anisotropy, continued from the converged state, 2 runs (12 atoms, 243 k-points, spin-polarised): 7.2 min (1,944-point k-mesh for the non-self-consistent bands) and 16 min (6,561-point k-mesh for the non-self-consistent bands) on 8 vCPUs (Intel Xeon).", "Together these used 3.2 vCPU-hours."]}}